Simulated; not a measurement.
{"series": "A radical breaks one of a surface atom's bonds (the etchant: X; the surface: Ge(100)-(2×1), with one H on each dimer atom; the site: 1; the bond: to *GeH (a dimer bond); the atom's end groups: X; the atom's bonds to the solid: 3; the atom that the radical attacks: the reacting one)", "what_changes": "the halogen X", "about": "These values are gathered from the members' own records, and the series may have further members that aren't given here. A pair of members is compared in the methods that have both. The methods disagree on it if two put it in opposite orders, each by more than any stated margin, and it's otherwise too close to tell if one is within that margin. Signs are counted likewise. A percentage is null where the mean size is within the margin. Agreement between methods doesn't show that they're right.", "quantities": [{"quantity": "the reaction energy, in eV", "methods_and_checks": [{"for": ["F", "Br"], "about": "Plane-wave PAW DFT on slabs in the DFT code, with no zero-point terms. A learned potential proposed the structures, r²SCAN+rVV10 converged them, and any other method is a single point on those. For five abstractions of H from silanes and germane by H or Br atoms in the gas, whose measured activation energies are 0.03 to 0.22 eV, r²SCAN+rVV10 and HSE06-D3(BJ) gave no barrier, and CCSD(T) on r²SCAN+rVV10's paths was 67% too low, so all missed our mark. The highest step of one atom's removal didn't predict the measured activation energies of eight whole etches of Si and SiO₂, and missed our mark. Three of those, all by halogens or their atoms, had a stage for which no path to a stable product was found, and the other five were off by 0.8 eV on average (about 80%). RPBE has no dispersion term, so can put a state that dispersion binds, as it does a large adsorbed molecule, far too high. The methods' agreement is therefore also counted without it. A value “on a cluster” is a hybrid's on the slab, corrected to the named method on a cluster that is cut from it, and so isn't independent of that hybrid's."}, {"for": ["Cl", "I"], "about": "Plane-wave PAW DFT on slabs in the DFT code, with no zero-point terms. A learned potential proposed the structures, r²SCAN+rVV10 converged them, and any other method is a single point on those. For five abstractions of H from silanes and germane by H or Br atoms in the gas, whose measured activation energies are 0.03 to 0.22 eV, r²SCAN+rVV10 and HSE06-D3(BJ) gave no barrier, and CCSD(T) on r²SCAN+rVV10's paths was 67% too low, so all missed our mark. The highest step of one atom's removal didn't predict the measured activation energies of eight whole etches of Si and SiO₂, and missed our mark. Three of those, all by halogens or their atoms, had a stage for which no path to a stable product was found, and the other five were off by 0.8 eV on average (about 80%). RPBE has no dispersion term, so can put a state that dispersion binds, as it does a large adsorbed molecule, far too high. The methods' agreement is therefore also counted without it."}], "members": [{"member": "F", "note": "Its own record lists a doubt. One of its states has partly filled levels, and so no true spin state.", "r²SCAN+rVV10": -3.4, "HSE06-D3(BJ)": -3.18, "rev-vdW-DF2": -3.54, "RPBE": -3.08, "ωB97M-V on a cluster": -3.34}, {"member": "Cl", "note": "Its own record lists a doubt. One of its states has partly filled levels, and so no true spin state.", "r²SCAN+rVV10": -1.88, "HSE06-D3(BJ)": -1.87, "rev-vdW-DF2": -1.88, "RPBE": -1.28}, {"member": "Br", "note": "Its own record lists a doubt. One of its states has partly filled levels, and so no true spin state.", "r²SCAN+rVV10": -1.32, "HSE06-D3(BJ)": -1.3, "rev-vdW-DF2": -1.32, "RPBE": -0.69, "ωB97M-V on a cluster": -1.18}, {"member": "I", "note": "Its value was withheld. A search for the etchant's first reaction there has a record of its own."}], "agreement": {"margin": 0.03, "all methods but RPBE and ωB97M-V on a cluster": {"on_each_member's_sign": {"agree": 3, "disagree": 0}, "on_each_pair's_order": {"agree": 3, "disagree": 0}}, "all methods": {"on_each_member's_sign": {"agree": 3, "disagree": 0}, "on_each_pair's_order": {"agree": 3, "disagree": 0}}, "HSE06-D3(BJ) against r²SCAN+rVV10": {"on_each_member's_sign": {"agree": 3, "disagree": 0}, "on_each_pair's_order": {"agree": 3, "disagree": 0}, "mean_difference": 0.0833, "mean_absolute_difference_as_percent_of_the_mean_size": 3.8, "mean_absolute_difference_in_changes_between_members_as_percent_of_their_mean_size": 10.1}, "rev-vdW-DF2 against r²SCAN+rVV10": {"on_each_member's_sign": {"agree": 3, "disagree": 0}, "on_each_pair's_order": {"agree": 3, "disagree": 0}, "mean_difference": -0.0467, "mean_absolute_difference_as_percent_of_the_mean_size": 2.1, "mean_absolute_difference_in_changes_between_members_as_percent_of_their_mean_size": 6.7}, "RPBE against r²SCAN+rVV10": {"on_each_member's_sign": {"agree": 3, "disagree": 0}, "on_each_pair's_order": {"agree": 3, "disagree": 0}, "mean_difference": 0.517, "mean_absolute_difference_as_percent_of_the_mean_size": 23.5, "mean_absolute_difference_in_changes_between_members_as_percent_of_their_mean_size": 14.9}, "ωB97M-V on a cluster against r²SCAN+rVV10": {"on_each_member's_sign": {"agree": 2, "disagree": 0}, "on_each_pair's_order": {"agree": 1, "disagree": 0}, "mean_difference": 0.1, "mean_absolute_difference_as_percent_of_the_mean_size": 4.2, "mean_absolute_difference_in_changes_between_members_as_percent_of_their_mean_size": 3.8}}}]}